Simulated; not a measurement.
{"formula": "Ca3Au3Ga", "space_group": "C2/m", "property": "electric field gradients and quadrupole couplings", "method": {"name": "r²SCAN", "program": "dft", "known_error": "These runs use's own PAW data, which differ from the ground state's."}, "notes": ["The gradients are for atoms at rest. Vzz is the tensor's principal value of largest size. A coupling is the size of eQVzz/h, for the isotope's tabulated quadrupole moment Q (Stone, IAEA, INDC(NDS)-0833, 2021). A site's number counts its element's sites in the structure's order.", "Spin–orbit coupling is left out, which can move the gradients at and beside Au. In our tests it moved some heavy elements' by next to nothing, and Bi's in Bi₂Se₃ by over half."], "caution": "Some of these results are doubtful; see the notes after them.", "values": {"sites": {"Ca1": {"Vzz_1e21_V_per_m2": 1.72, "asymmetry": 0.53, "isotope": "43Ca", "quadrupole_coupling_size_MHz": 1.7, "highest_NQR_line_MHz": 0.353}, "Ca2": {"Vzz_1e21_V_per_m2": -0.72, "asymmetry": 0.65, "isotope": "43Ca", "quadrupole_coupling_size_MHz": 0.712, "highest_NQR_line_MHz": 0.146}, "Ca3": {"Vzz_1e21_V_per_m2": -0.93, "asymmetry": 0.42, "isotope": "43Ca", "quadrupole_coupling_size_MHz": 0.913, "highest_NQR_line_MHz": 0.192}, "Au1": {"Vzz_1e21_V_per_m2": 14.1, "asymmetry": 0.04, "Vzz_axis": "towards a neighbouring Ga", "isotope": "197Au", "quadrupole_coupling_size_MHz": 186, "highest_NQR_line_MHz": 93.0}, "Au2": {"Vzz_1e21_V_per_m2": 14.1, "asymmetry": 0.42, "Vzz_axis": "along b", "isotope": "197Au", "quadrupole_coupling_size_MHz": 187, "highest_NQR_line_MHz": 96.3}, "Au3": {"Vzz_1e21_V_per_m2": -19.1, "asymmetry": 0.56, "Vzz_axis": "at 13° to its shortest bond (to Ga)", "isotope": "197Au", "quadrupole_coupling_size_MHz": 252, "highest_NQR_line_MHz": 133}, "Ga": {"Vzz_1e21_V_per_m2": 6.17, "asymmetry": 0.18, "isotope": "69Ga", "quadrupole_coupling_size_MHz": 25.5, "highest_NQR_line_MHz": 12.8}}}, "structure": {"cell": {"a": 11.048, "b": 4.293, "c": 15.012, "beta": 109.81}, "sites": [["Ca", "4i", 0.0251, 0, 0.386], ["Ca", "4i", 0.1059, 0, 0.9218], ["Ca", "4i", 0.2436, 0, 0.2314], ["Au", "4i", 0.3621, 0, 0.4538], ["Au", "4i", 0.3844, 0, 0.9218], ["Au", "4i", 0.4699, 0, 0.7626], ["Ga", "4i", 0.2652, 0, 0.6015]], "relaxed_in": "r²SCAN", "starting_structure": "a calculated one from the Alexandria database"}, "ground_state": {"method": "r²SCAN", "program": "dft", "energy_above_hull_meV_per_atom": 42, "magnetic_order": "none"}, "notes_on_the_results": {"notes": ["By Löwdin's projections in the DFT code, Au1's d orbitals hold 9.60 electrons, and dxy + dx²−y² − (dxz + dyz)/2 − dz² is −0.02, with z along the axis of Vzz; Au2's d orbitals hold 9.72 electrons, and dxy + dx²−y² − (dxz + dyz)/2 − dz² is 0.00, with z along the axis of Vzz; Au3's d orbitals hold 9.69 electrons, and dxy + dx²−y² − (dxz + dyz)/2 − dz² is +0.03, with z along the axis of Vzz. These counts move charge from anions to cations, so they compare only between sites with like neighbours, and to about 0.03 electron. A positive imbalance makes Vzz more positive, but uneven p orbitals, which aren't counted, often outweigh it.", "The gradient at Au1, Au2 and Au3 is less sure than the known error says. Those of linear gold(I) were 11 to 38% too small, and those of square-planar gold(III) up to 1.9 mm/s off, most of all where the measured one is near zero.", "At Ca1, Ca2, Ca3 and Ga, a coarser mesh of k-points may change the gradient by up to a quarter, or by 0.04 × 10²¹ V/m² where it is small.", "The remaining notes are on the crystal's structure and ground state.", "Another structure of this formula, one built by analogy with a form of Ca₃Au₃In, in space group Pnma, lies 9 meV per atom below the crystal."]}, "run_times": {"this_property": ["r²SCAN single point with electric field gradients (14 atoms, 720 k-points): 50 s on 16 vCPUs (Intel Xeon).", "r²SCAN single point with electric field gradients on a coarser k-mesh as a check (14 atoms, 288 k-points): 1.9 min on 4 vCPUs (Intel Xeon).", "r²SCAN single point (14 atoms, 288 k-points): 23 s on 16 vCPUs (Intel Xeon).", "Together these used 27 vCPU-minutes."]}}